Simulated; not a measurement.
{"formula": "HfIr6Ga5", "space_group": "Immm", "property": "orbital make-up of the electronic states", "method": {"name": "r²SCAN, with Löwdin's projections of the states", "program": "our DFT code", "known_error": "In our tests on 61 crystals, our DFT code and VASP agreed within 0.05 eV on a centre and 1 point on a share nine times in ten, but another choice of orbitals often changes a share by 10 to 60% of itself, and typically moves a centre by 0.1 eV, or by 0.3 for an early metal's d and 0.7 for a metal's p."}, "notes": ["Our DFT code projects the states on free atoms' orbitals, made orthogonal by Löwdin's method, and our own script averages over energy, so counts and shares are approximate.", "A shell's centre is the mean energy of the middle 80% of its filled states, over all its element's atoms, and its marks are the means around their 10% and 90% points. Its count includes its share of the bonds, so a formally empty shell has one too.", "Energies are from the Fermi level, and states are counted down to −12 eV, or −17 for Hf 5d, Ga 4s and Ga 4p. A shell may have gaps between its marks, so its centre is a mean and needn't be a level. Weight in a distant band can pull a mark far out, and the centre too.", "Densities of states are of both spins, and are converged to about 5%, except beside narrow peaks and in dips. Those at the Fermi level are averaged over about 0.1 eV, so beside a steep edge they take in its tail.", "The rest of the states lies in shells that aren't named, such as most elements' outer s, or in no orbital, as between the atoms. Most metals' empty p shells aren't projected on, so their neighbours' counts and shares take in part of that weight.", "These states are calculated without spin–orbit coupling, which would split Hf 5d and Ir 5d."], "values": {"filled_shells": {"Hf 5d": {"electrons_per_atom": 3.0, "centre_eV": -4.06, "lower_mark_eV": -7.3, "upper_mark_eV": -1.5}, "Ir 5d": {"electrons_per_atom": 8.1, "centre_eV": -3.24, "lower_mark_eV": -5.9, "upper_mark_eV": -1.2}, "Ga 4s": {"electrons_per_atom": 1.0, "centre_eV": -8.3, "lower_mark_eV": -10.8, "upper_mark_eV": -4.3}, "Ga 4p": {"electrons_per_atom": 2.2, "centre_eV": -5.0, "lower_mark_eV": -9.1, "upper_mark_eV": -1.7}}, "states_at_the_fermi_level_per_eV_per_atom": 0.26, "mean_states_per_eV_per_atom_in_ranges_from_the_fermi_level": {"−1.5 to 0 eV": 0.47, "−0.3 to 0 eV": 0.28, "0 to 0.3 eV": 0.24, "0 to 1.5 eV": 0.37}, "shares_at_the_fermi_level_percent": {"Ir 5d": 57, "Ga 4p": 18, "Hf 5d": 7, "Ga 4s": 6, "the rest": 12}, "states_at_the_fermi_level_per_eV_per_atom_of_its_element": {"Hf 5d": 0.23, "Ir 5d": 0.3, "Ga 4s": 0.035, "Ga 4p": 0.11}}, "structure": {"cell": {"a": 4.162, "b": 6.693, "c": 12.449}, "sites": [["Hf", "2a", 0, 0, 0], ["Ir", "4h", 0, 0.2319, 0.5], ["Ir", "8l", 0, 0.2582, 0.1701], ["Ga", "2d", 0.5, 0, 0.5], ["Ga", "4i", 0, 0, 0.3296], ["Ga", "4j", 0.5, 0, 0.1618]], "relaxed_in": "r²SCAN", "starting_structure": "a calculated one from the Alexandria database"}, "ground_state": {"method": "r²SCAN", "program": "our DFT code", "energy_above_hull_meV_per_atom": 53, "magnetic_order": "none"}, "notes_on_the_results": {"notes": ["Within 1.5 eV of the Fermi level the density of states, per eV and atom and averaged over about 0.1 eV, is highest (1.03) at the lower end of that range. Within 1.5 eV of the Fermi level it is lowest (0.21) at +0.50 eV."]}, "run_times": {"this_property": ["Our DFT code, r²SCAN single point with density of states (12 atoms, 9×9×9 k-mesh, 17×17×17 k-mesh for the density of states): 2.9 min on 16 vCPUs (Intel Xeon)."]}}